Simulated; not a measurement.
{"formula": "CsInF4·2H2O", "space_group": "C2/c", "property": "Bader charges", "method": {"name": "r²SCAN, with Bader's analysis of the density", "program": "our DFT code", "known_error": "In our tests on over 100 crystals, our DFT code's and VASP's mean charges of an element differed by 0.01 e in the median, and by about 0.3 e at most, in perchlorates, where our DFT code's match a calculation with all the electrons."}, "notes": ["A Bader charge is not an oxidation state: in a salt it's usually smaller, and in an alloy it also counts how the atoms share the space.", "Our own script averages the atoms' charges, and gives any maximum of the density on a bond between two like atoms of a non-metal or metalloid to those atoms.", "The remaining notes are on the crystal's structure and ground state.", "The gap in r²SCAN is typically 20 to 30% too narrow, by our tests."], "structure": {"cell": {"a": 12.264, "b": 6.842, "c": 9.277, "beta": 124.09}, "sites": [["Cs", "4e", 0, 0.2223, 0.25], ["In", "4c", 0.25, 0.25, 0], ["O", "8f", 0.1303, 0.3585, 0.7343], ["H", "8f", 0.0512, 0.2796, 0.6506], ["H", "8f", 0.1743, 0.4021, 0.6762], ["F", "8f", 0.0781, 0.1653, 0.9751], ["F", "8f", 0.2344, 0.4726, 0.5785]], "relaxed_in": "r²SCAN", "starting_structure": "a calculated one from the Open Quantum Materials Database"}, "values": {"mean_charges_e": {"Cs": 0.93, "In": 2.16, "O": -1.3, "H": 0.67, "F": -0.79}, "mean_basin_volumes_Å3": {"Cs": 35.8, "In": 11.4, "O": 18.3, "H": 1.4, "F": 17.1}}, "ground_state": {"method": "r²SCAN", "program": "our DFT code", "energy_above_hull_meV_per_atom": 0, "magnetic_order": "none"}, "notes_on_the_results": {"notes": ["The basins leave out 2% of the cell, where the density is under 0.001 electrons per bohr³."]}, "run_times": {"this_property": ["Our DFT code, r²SCAN single point with Bader charges (24 atoms, 120 k-points): 8 s on 16 vCPUs (AMD EPYC)."]}}